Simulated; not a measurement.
{"material": "ScIn₃ on diamond(111)", "family": "contacts to diamond", "design": {"semiconductor": "diamond", "face": "(111)", "contact": "ScIn3", "termination": null}, "name": "ScIn₃ on diamond(111)", "semiconductor": "diamond", "semiconductor_face": "(111)", "contact": "ScIn3", "contact_structure": "relaxed from COD 1539387", "contact_space_group": "Pm-3m", "spin": "none, so any magnetic order is left out", "terminating_element": null, "segregated_element": null, "method": "Periodic cells of alternating semiconductor and contact, each with two interfaces and its own orientation of the contact, which takes the strain. The learned potential PET-MAD chose each cell's endings and arrangement. Our DFT code then relaxed all but the semiconductor's middle in r²SCAN (PAW, 480 eV). A barrier joins r²SCAN's Fermi level to the bulk's HSE06 band edges through the electrostatic potential in that middle, with spin–orbit coupling in the valence edge. It and the interface energy are means of the cell's two interfaces. The interface energy is against the bulk semiconductor and the strained contact, whose strain energy is the learned potential's, at the chemical potentials given, which are in the middle of any range that is left free, and against the pure element for any added atoms. That with no reservoir has each cell at the potentials that favour it least, of those that the two crystals allow. A relaxation has settled once its forces are under 0.12 eV/Å and the next step promises under 0.03 eV, or once they are under 0.35 eV/Å and two steps have gained under 0.03 eV.", "check_against_measurements": {"summary": "This method failed its comparison with measurements on such contacts. Against published hole barriers of 38 contacts on bare or terminated diamond, it was 0.62 eV off (root mean square), and 0.31 eV too high on average. The difference between two contacts or terminations was 0.66 eV off, which ties with the 0.67 eV of predicting none. Compounds and interface energies are unchecked. That comparison came before terminated faces were made to keep their order, and a rerun of most of those cases was no better. The calculated gap is 5.30 eV, against a measured 5.47 (as quoted by Baumann and Nemanich, Journal of Applied Physics 83, 2072, 1998). So these values are this method's, and aren't known to be a real contact's.", "properties": {}}, "notes": ["every interface is clean and at 0 K; the search lets the outer 3 to 4 Å of each crystal mix, which for a reactive metal can take up most or all of the contact, as that may be only 11 Å thick", "the search is short and can miss the lowest arrangement, and the barriers have no image lowering or band bending", "the k-mesh is shifted to leave out the zone's centre, so states at a band's very edge aren't sampled; a negative barrier means that the Fermi level lies in the band, and its size is rough", "VASP supplied the band edges' small steps from the k-mesh to the true extrema, and the spin–orbit shift"], "electron_barrier_eV": 4.24, "hole_barrier_eV": 1.06, "hse06_band_gap_eV": 5.3, "interface_energy_J_per_m2": 2.44, "interface_energy_with_no_reservoir_J_per_m2": 3.02, "values_are": "means over the cells", "cells_without_a_result": 0, "barrier_standard_error_eV": 0.07, "barrier_standard_error_is": "from the 0.14 eV by which such a contact's cells usually scatter", "chemical_potentials_against_the_elements_eV": {"C": 0.0, "Sc": -0.81, "In": -0.27}, "cells": [{"contact_face": "(100)", "contact_strains_percent": [-2.8, -6.5], "area_angstrom2": 54.9, "formula": "C200In26Sc15", "electron_barrier_eV": 4.13, "hole_barrier_eV": 1.17, "interface_energy_J_per_m2": 2.15, "rough_electron_barriers_at_the_semiconductors_upper_and_lower_faces_from_the_field_in_its_middle_eV": [4.04, 4.21], "k_mesh": [6, 2, 1], "largest_force_eV_per_angstrom": 0.323, "relaxation_settled": true, "thickest_mixed_layer_angstrom": 0.0, "contact_atoms": 41, "contact_atoms_over_3.6_angstrom_from_the_semiconductors": 30, "structure_from_the_learned_potential": {"lattice_angstrom": [[0.0, 4.361, 0.0], [-12.589, 0.0, 0.0], [6.082, -1.343, 36.976]], "species": ["In", "In", "In", "In", "In", "In", "In", "Sc", "Sc", "Sc", "Sc", "C", "C", "C", "C", "C", "C", "C", "C", "C", "C", "C", "C", "C", "C", "C", "C", "C", "C", "C", "C", "C", "C", "C", "C", "C", "C", "C", "C", "C", "C", "C", "C", "C", "C", "C", "C", "C", "C", "C", "C", "C", "C", "C", "C", "C", "C", "C", "C", "C", "C", "C", "C", "C", "C", "C", "C", "C", "C", "C", "C", "C", "C", "C", "C", "C", "C", "C", "C", "C", "C", "C", "C", "C", "C", "C", "C", "C", "C", "C", "C", "C", "C", "C", "C", "C", "C", "C", "C", "C", "C", "C", "C", "C", "C", "C", "C", "C", "C", "C", "C", "C", "C", "C", "C", "C", "C", "C", "C", "C", "C", "C", "C", "C", "C", "C", "C", "C", "C", "C", "C", "C", "C", "C", "C", "C", "C", "C", "C", "C", "C", "C", "C", "C", "C", "C", "C", "C", "C", "C", "C", "C", "C", "C", "C", "C", "C", "C", "C", "C", "C", "C", "C", "C", "C", "C", "C", "C", "C", "C", "C", "C", "C", "C", "C", "C", "C", "C", "C", "C", "C", "C", "C", "C", "C", "C", "C", "C", "C", "C", "C", "C", "C", "C", "C", "C", "C", "C", "C", "C", "C", "C", "C", "C", "C", "C", "C", "C", "C", "C", "C", "Sc", "Sc", "Sc", "Sc", "Sc", "In", "In", "In", "In", "In", "In", "In", "Sc", "Sc", "Sc", "In", "In", "In", "In", "In", "In", "In", "In", "In", "Sc", "Sc", "Sc", "In", "In", "In"], "cartesian_positions_angstrom": [[-6.057, 3.141, -14.949], [-10.258, 3.138, -14.855], [-8.043, 0.934, -14.828], [-12.474, 0.963, -14.666], [-4.049, 0.983, -14.66], [-1.979, 3.167, -14.592], [-10.031, 1.022, -12.595], [-12.255, 3.104, -12.373], [-7.749, 3.048, -12.354], [-2.001, 1.049, -12.273], [-4.505, 3.207, -12.305], [-6.287, 2.206, -10.593], [-0.022, 0.011, -10.548], [-7.565, 0.006, -10.553], [-1.227, 2.194, -10.539], [-2.551, 4.323, -10.516], [-3.741, 2.148, -10.536], [-8.816, 2.172, -10.534], [-5.039, 0.004, -10.537], [-11.318, 2.175, -10.522], [-10.084, 4.36, -10.512], [-6.297, 0.736, -10.118], [-10.067, 2.904, -10.058], [-11.344, 0.732, -10.042], [-5.037, 2.901, -10.057], [-1.258, 0.717, -10.044], [-3.788, 0.713, -10.047], [-2.504, 2.894, -10.044], [-8.811, 0.727, -10.047], [-7.546, 2.912, -10.048], [-12.58, 2.905, -10.041], [-6.298, 0.734, -8.496], [-11.34, 0.731, -8.465], [-5.037, 2.901, -8.48], [-1.272, 0.726, -8.47], [-8.817, 0.725, -8.47], [-3.782, 0.724, -8.466], [-12.585, 2.912, -8.468], [-7.551, 2.905, -8.472], [-2.518, 2.902, -8.467], [-10.064, 2.911, -8.468], [-6.296, 3.634, -7.983], [-7.554, 1.451, -7.972], [-5.041, 1.454, -7.966], [-1.261, 3.632, -7.958], [-3.78, 3.63, -7.969], [-11.325, 3.636, -7.958], [-12.597, 1.451, -7.958], [-2.527, 1.452, -7.958], [-8.81, 3.637, -7.965], [-10.074, 1.452, -7.961], [-7.555, 1.451, -6.423], [-6.293, 3.641, -6.431], [-3.782, 3.626, -6.422], [-1.256, 3.639, -6.416], [-5.041, 1.462, -6.422], [-11.331, 3.631, -6.415], [-0.006, 1.455, -6.412], [-8.813, 3.636, -6.422], [-10.07, 1.452, -6.417], [-2.518, 1.447, -6.416], [-7.553, 4.359, -5.906], [-3.777, 2.173, -5.906], [-6.298, 2.184, -5.911], [-5.036, 0.009, -5.914], [-2.521, 4.354, -5.904], [-8.813, 2.184, -5.907], [0.003, 4.36, -5.899], [-1.266, 2.185, -5.9], [-11.329, 2.178, -5.9], [-10.075, -0.002, -5.903], [-7.559, -0.003, -4.369], [-5.042, 4.364, -4.372], [-12.587, 0.002, -4.361], [-6.301, 2.182, -4.366], [-2.515, -0.001, -4.365], [-3.778, 2.176, -4.366], [-8.815, 2.178, -4.366], [-11.33, 2.18, -4.363], [-1.258, 2.183, -4.363], [-10.068, 4.358, -4.364], [-3.78, 0.72, -3.856], [-5.038, 2.909, -3.855], [-1.257, 0.729, -3.849], [-2.52, 2.907, -3.852], [-11.325, 0.728, -3.85], [0.002, 2.907, -3.85], [-8.813, 0.724, -3.851], [-10.073, 2.906, -3.852], [-6.303, 0.726, -3.854], [-7.559, 2.908, -3.85], [-3.777, 0.727, -2.313], [-5.036, 2.907, -2.313], [-1.259, 0.727, -2.313], [-2.518, 2.907, -2.313], [-11.33, 0.727, -2.313], [0.0, 2.907, -2.313], [-8.812, 0.727, -2.313], [-10.071, 2.907, -2.313], [-6.294, 0.727, -2.313], [-7.553, 2.907, -2.313], [-2.518, 1.454, -1.799], [-3.777, 3.634, -1.799], [0.0, 1.454, -1.799], [-1.259, 3.634, -1.799], [-10.071, 1.454, -1.799], [-11.33, 3.634, -1.799], [-7.553, 1.454, -1.799], [-8.812, 3.634, -1.799], [-5.036, 1.454, -1.799], [-6.294, 3.634, -1.799], [-2.518, 1.454, -0.257], [-3.777, 3.634, -0.257], [0.0, 1.454, -0.257], [-1.259, 3.634, -0.257], [-10.071, 1.454, -0.257], [-11.33, 3.634, -0.257], [-7.553, 1.454, -0.257], [-8.812, 3.634, -0.257], [-5.036, 1.454, -0.257], [-6.294, 3.634, -0.257], [-1.259, 2.18, 0.257], [-2.518, 4.361, 0.257], [-11.33, 2.18, 0.257], [0.0, 4.361, 0.257], [-8.812, 2.18, 0.257], [-10.071, 4.361, 0.257], [-6.294, 2.18, 0.257], [-7.553, 4.361, 0.257], [-3.777, 2.18, 0.257], [-5.036, 4.361, 0.257], [-1.259, 2.18, 1.799], [-2.518, 4.361, 1.799], [-11.33, 2.18, 1.799], [0.0, 4.361, 1.799], [-8.812, 2.18, 1.799], [-10.071, 4.361, 1.799], [-6.294, 2.18, 1.799], [-7.553, 4.361, 1.799], [-3.777, 2.18, 1.799], [-5.036, 4.361, 1.799], [0.0, 2.907, 2.313], [-1.259, 0.727, 2.313], [-10.071, 2.907, 2.313], [-11.33, 0.727, 2.313], [-7.553, 2.907, 2.313], [-8.812, 0.727, 2.313], [-5.036, 2.907, 2.313], [-6.294, 0.727, 2.313], [-2.518, 2.907, 2.313], [-3.777, 0.727, 2.313], [-0.005, 2.904, 3.851], [-1.259, 0.726, 3.857], [-10.072, 2.91, 3.847], [-11.332, 0.725, 3.855], [-7.557, 2.904, 3.852], [-8.818, 0.728, 3.851], [-5.037, 2.9, 3.854], [-6.299, 0.721, 3.851], [-2.52, 2.908, 3.847], [-3.782, 0.724, 3.849], [-1.263, 3.628, 4.366], [-3.778, 3.633, 4.358], [-8.814, 3.637, 4.361], [-12.589, 1.456, 4.369], [-11.333, 3.627, 4.36], [-10.076, 1.459, 4.368], [-5.04, 1.444, 4.363], [-7.556, 1.448, 4.366], [-2.523, 1.455, 4.367], [-6.295, 3.628, 4.369], [-8.82, 3.632, 5.901], [-3.778, 3.634, 5.896], [-1.268, 3.629, 5.909], [-11.333, 3.63, 5.905], [-12.591, 1.451, 5.918], [-10.074, 1.448, 5.911], [-2.527, 1.453, 5.912], [-5.04, 1.451, 5.909], [-7.562, 1.447, 5.912], [-6.302, 3.625, 5.917], [-0.006, -0.011, 6.411], [-10.074, -0.008, 6.402], [-2.525, 4.362, 6.402], [-11.325, 2.179, 6.421], [-3.781, 2.189, 6.412], [-5.036, -0.01, 6.415], [-6.304, 2.17, 6.422], [-7.564, 4.351, 6.413], [-1.271, 2.174, 6.423], [-8.818, 2.191, 6.409], [-12.596, 0.005, 7.97], [-3.785, 2.177, 7.974], [-10.096, 0.002, 7.981], [-6.303, 2.168, 7.984], [-8.82, 2.178, 7.972], [-2.513, 0.002, 7.98], [-7.559, -0.007, 7.996], [-5.045, -0.007, 7.998], [-11.333, 2.177, 8.017], [-1.273, 2.171, 8.022], [-11.349, 0.714, 8.454], [-1.257, 0.708, 8.457], [-3.754, 0.758, 8.461], [-8.852, 0.757, 8.459], [-12.598, 2.896, 8.482], [-5.056, 2.878, 8.476], [-7.548, 2.879, 8.475], [-6.301, 0.698, 8.483], [-10.056, 2.917, 8.491], [-2.55, 2.918, 8.492], [-4.072, 3.914, 10.209], [-8.528, 3.913, 10.21], [-10.758, 1.797, 10.348], [-6.302, 1.928, 10.338], [-1.843, 1.795, 10.351], [-12.596, 4.01, 10.626], [-4.206, 1.785, 12.549], [-8.401, 1.784, 12.551], [-6.302, 3.991, 12.547], [-2.212, 3.954, 12.721], [-10.393, 3.952, 12.721], [-12.595, 1.798, 12.914], [-6.302, 1.797, 15.036], [-2.156, 1.79, 15.107], [-10.441, 1.791, 15.118], [-8.347, 3.976, 15.062], [-4.252, 3.976, 15.068], [-12.594, 3.974, 15.11], [-8.374, 1.792, 17.459], [-4.234, 1.79, 17.437], [-12.596, 1.79, 17.421], [-6.31, 3.97, 17.475], [-2.135, 3.967, 17.443], [-10.462, 3.969, 17.439], [-6.33, 1.79, 19.828], [-2.122, 1.785, 19.737], [-10.456, 1.788, 19.755], [-8.418, 3.972, 19.94], [-4.223, 3.973, 19.876], [-12.557, 3.97, 19.755]]}, "structure_relaxed_in_r2scan": {"lattice_angstrom": [[0.0, 4.361, 0.0], [-12.589, 0.0, 0.0], [6.13, -1.336, 36.877]], "species": ["In", "In", "In", "In", "In", "In", "In", "Sc", "Sc", "Sc", "Sc", "C", "C", "C", "C", "C", "C", "C", "C", "C", "C", "C", "C", "C", "C", "C", "C", "C", "C", "C", "C", "C", "C", "C", "C", "C", "C", "C", "C", "C", "C", "C", "C", "C", "C", "C", "C", "C", "C", "C", "C", "C", "C", "C", "C", "C", "C", "C", "C", "C", "C", "C", "C", "C", "C", "C", "C", "C", "C", "C", "C", "C", "C", "C", "C", "C", "C", "C", "C", "C", "C", "C", "C", "C", "C", "C", "C", "C", "C", "C", "C", "C", "C", "C", "C", "C", "C", "C", "C", "C", "C", "C", "C", "C", "C", "C", "C", "C", "C", "C", "C", "C", "C", "C", "C", "C", "C", "C", "C", "C", "C", "C", "C", "C", "C", "C", "C", "C", "C", "C", "C", "C", "C", "C", "C", "C", "C", "C", "C", "C", "C", "C", "C", "C", "C", "C", "C", "C", "C", "C", "C", "C", "C", "C", "C", "C", "C", "C", "C", "C", "C", "C", "C", "C", "C", "C", "C", "C", "C", "C", "C", "C", "C", "C", "C", "C", "C", "C", "C", "C", "C", "C", "C", "C", "C", "C", "C", "C", "C", "C", "C", "C", "C", "C", "C", "C", "C", "C", "C", "C", "C", "C", "C", "C", "C", "C", "C", "C", "C", "C", "C", "Sc", "Sc", "Sc", "Sc", "Sc", "In", "In", "In", "In", "In", "In", "In", "Sc", "Sc", "Sc", "In", "In", "In", "In", "In", "In", "In", "In", "In", "Sc", "Sc", "Sc", "In", "In", "In"], "cartesian_positions_angstrom": [[-6.129, 3.108, -14.917], [-10.304, 3.137, -14.837], [-8.108, 0.915, -14.781], [-12.504, 0.951, -14.636], [-4.104, 0.964, -14.64], [-2.021, 3.162, -14.565], [-10.076, 0.993, -12.572], [-12.312, 3.098, -12.334], [-7.782, 3.006, -12.329], [-2.137, 1.113, -12.213], [-4.597, 3.161, -12.322], [-6.282, 2.205, -10.583], [-0.011, 0.012, -10.514], [-7.56, 0.013, -10.549], [-1.228, 2.191, -10.513], [-2.536, 4.314, -10.486], [-3.733, 2.147, -10.537], [-8.822, 2.175, -10.51], [-5.023, 0.009, -10.532], [-11.317, 2.171, -10.505], [-10.075, 4.366, -10.502], [-6.29, 0.734, -10.124], [-10.069, 2.91, -10.058], [-11.335, 0.726, -10.036], [-5.029, 2.907, -10.059], [-1.25, 0.716, -10.029], [-3.777, 0.713, -10.032], [-2.502, 2.891, -10.028], [-8.806, 0.728, -10.048], [-7.543, 2.919, -10.053], [-12.58, 2.905, -10.025], [-6.289, 0.738, -8.505], [-11.327, 0.728, -8.466], [-5.023, 2.909, -8.486], [-1.258, 0.732, -8.457], [-8.807, 0.731, -8.476], [-3.772, 0.729, -8.464], [-12.58, 2.911, -8.456], [-7.548, 2.909, -8.479], [-2.506, 2.901, -8.464], [-10.064, 2.913, -8.475], [-6.288, 3.643, -7.993], [-7.545, 1.454, -7.982], [-5.032, 1.457, -7.98], [-1.255, 3.635, -7.96], [-3.768, 3.635, -7.97], [-11.323, 3.636, -7.963], [-12.581, 1.455, -7.96], [-2.514, 1.454, -7.957], [-8.806, 3.64, -7.973], [-10.065, 1.458, -7.97], [-7.552, 1.458, -6.429], [-6.29, 3.633, -6.434], [-3.778, 3.633, -6.423], [-1.256, 3.634, -6.415], [-5.039, 1.456, -6.428], [-11.33, 3.633, -6.419], [-0.0, 1.454, -6.415], [-8.81, 3.633, -6.424], [-10.069, 1.457, -6.424], [-2.519, 1.453, -6.415], [-7.55, 4.36, -5.922], [-3.78, 2.18, -5.912], [-6.295, 2.18, -5.914], [-5.037, 0.002, -5.914], [-2.518, 4.359, -5.908], [-8.811, 2.182, -5.909], [0.002, 4.361, -5.904], [-1.259, 2.18, -5.904], [-11.328, 2.181, -5.907], [-10.071, 0.001, -5.913], [-7.551, 0.002, -4.372], [-5.038, 4.362, -4.367], [-12.588, -0.0, -4.363], [-6.294, 2.181, -4.369], [-2.52, -0.001, -4.367], [-3.781, 2.179, -4.37], [-8.812, 2.18, -4.365], [-11.332, 2.179, -4.366], [-1.261, 2.179, -4.363], [-10.071, 4.36, -4.369], [-3.778, 0.728, -3.853], [-5.037, 2.907, -3.856], [-1.26, 0.726, -3.852], [-2.522, 2.906, -3.855], [-11.33, 0.728, -3.852], [-0.002, 2.906, -3.853], [-8.812, 0.726, -3.855], [-10.074, 2.906, -3.856], [-6.296, 0.729, -3.854], [-7.552, 2.907, -3.858], [-3.777, 0.727, -2.313], [-5.036, 2.907, -2.313], [-1.259, 0.727, -2.313], [-2.518, 2.907, -2.313], [-11.33, 0.727, -2.313], [0.0, 2.907, -2.313], [-8.812, 0.727, -2.313], [-10.071, 2.907, -2.313], [-6.294, 0.727, -2.313], [-7.553, 2.907, -2.313], [-2.518, 1.454, -1.799], [-3.777, 3.634, -1.799], [0.0, 1.454, -1.799], [-1.259, 3.634, -1.799], [-10.071, 1.454, -1.799], [-11.33, 3.634, -1.799], [-7.553, 1.454, -1.799], [-8.812, 3.634, -1.799], [-5.036, 1.454, -1.799], [-6.294, 3.634, -1.799], [-2.518, 1.454, -0.257], [-3.777, 3.634, -0.257], [0.0, 1.454, -0.257], [-1.259, 3.634, -0.257], [-10.071, 1.454, -0.257], [-11.33, 3.634, -0.257], [-7.553, 1.454, -0.257], [-8.812, 3.634, -0.257], [-5.036, 1.454, -0.257], [-6.294, 3.634, -0.257], [-1.259, 2.18, 0.257], [-2.518, 4.361, 0.257], [-11.33, 2.18, 0.257], [0.0, 4.361, 0.257], [-8.812, 2.18, 0.257], [-10.071, 4.361, 0.257], [-6.294, 2.18, 0.257], [-7.553, 4.361, 0.257], [-3.777, 2.18, 0.257], [-5.036, 4.361, 0.257], [-1.259, 2.18, 1.799], [-2.518, 4.361, 1.799], [-11.33, 2.18, 1.799], [0.0, 4.361, 1.799], [-8.812, 2.18, 1.799], [-10.071, 4.361, 1.799], [-6.294, 2.18, 1.799], [-7.553, 4.361, 1.799], [-3.777, 2.18, 1.799], [-5.036, 4.361, 1.799], [0.0, 2.907, 2.313], [-1.259, 0.727, 2.313], [-10.071, 2.907, 2.313], [-11.33, 0.727, 2.313], [-7.553, 2.907, 2.313], [-8.812, 0.727, 2.313], [-5.036, 2.907, 2.313], [-6.294, 0.727, 2.313], [-2.518, 2.907, 2.313], [-3.777, 0.727, 2.313], [0.004, 2.91, 3.854], [-1.251, 0.724, 3.856], [-10.068, 2.913, 3.856], [-11.33, 0.726, 3.855], [-7.551, 2.904, 3.856], [-8.811, 0.724, 3.856], [-5.029, 2.908, 3.858], [-6.289, 0.729, 3.858], [-2.514, 2.911, 3.855], [-3.779, 0.729, 3.855], [-1.254, 3.632, 4.366], [-3.773, 3.638, 4.371], [-8.806, 3.633, 4.37], [-12.585, 1.458, 4.369], [-11.329, 3.634, 4.368], [-10.071, 1.458, 4.366], [-5.035, 1.456, 4.373], [-7.551, 1.45, 4.366], [-2.513, 1.453, 4.362], [-6.292, 3.633, 4.371], [-8.815, 3.634, 5.912], [-3.772, 3.63, 5.916], [-1.258, 3.638, 5.913], [-11.324, 3.634, 5.914], [-12.588, 1.458, 5.922], [-10.065, 1.458, 5.915], [-2.514, 1.456, 5.911], [-5.03, 1.451, 5.918], [-7.554, 1.448, 5.912], [-6.292, 3.634, 5.93], [0.006, -0.001, 6.412], [-10.07, 0.004, 6.413], [-2.515, 4.363, 6.416], [-11.324, 2.182, 6.422], [-3.774, 2.179, 6.417], [-5.023, -0.0, 6.429], [-6.294, 2.172, 6.411], [-7.563, 4.358, 6.428], [-1.262, 2.187, 6.424], [-8.805, 2.185, 6.415], [-12.583, 0.018, 7.974], [-3.78, 2.194, 7.977], [-10.076, 0.022, 7.981], [-6.289, 2.173, 7.98], [-8.803, 2.194, 7.975], [-2.504, 0.018, 7.984], [-7.544, 0.002, 8.004], [-5.036, 0.003, 8.005], [-11.319, 2.198, 8.016], [-1.258, 2.197, 8.018], [-11.337, 0.728, 8.45], [-1.243, 0.726, 8.451], [-3.734, 0.776, 8.469], [-8.843, 0.776, 8.469], [-12.583, 2.921, 8.464], [-5.049, 2.892, 8.474], [-7.532, 2.889, 8.472], [-6.29, 0.704, 8.478], [-10.03, 2.947, 8.489], [-2.55, 2.943, 8.49], [-4.136, 3.929, 10.206], [-8.446, 3.929, 10.206], [-10.632, 1.778, 10.332], [-6.29, 1.899, 10.359], [-1.952, 1.776, 10.334], [-12.587, 4.02, 10.585], [-4.202, 1.775, 12.586], [-8.381, 1.775, 12.586], [-6.292, 3.989, 12.588], [-2.186, 3.94, 12.705], [-10.4, 3.941, 12.7], [-12.587, 1.796, 12.848], [-6.301, 1.778, 15.076], [-2.132, 1.774, 15.095], [-10.453, 1.778, 15.094], [-8.355, 3.956, 15.01], [-4.242, 3.956, 15.01], [-12.583, 3.963, 15.055], [-8.38, 1.782, 17.418], [-4.23, 1.783, 17.38], [-12.585, 1.782, 17.36], [-6.316, 3.961, 17.437], [-2.132, 3.964, 17.387], [-10.449, 3.963, 17.393], [-6.325, 1.786, 19.754], [-2.116, 1.773, 19.652], [-10.474, 1.777, 19.685], [-8.415, 3.969, 19.888], [-4.22, 3.968, 19.784], [-12.563, 3.956, 19.698]]}}, {"contact_face": "(210)", "contact_strains_percent": [0.3, -2.8], "area_angstrom2": 43.9, "formula": "C160In17Sc10", "electron_barrier_eV": 4.24, "hole_barrier_eV": 1.06, "interface_energy_J_per_m2": 2.58, "k_mesh": [6, 4, 1], "largest_force_eV_per_angstrom": 0.143, "relaxation_settled": true, "thickest_mixed_layer_angstrom": 0.0, "contact_atoms": 27, "contact_atoms_over_3.6_angstrom_from_the_semiconductors": 19, "structure_from_the_learned_potential": {"lattice_angstrom": [[0.0, 4.361, 0.0], [-10.071, 0.0, 0.0], [1.391, 0.694, 35.573]], "species": ["In", "In", "In", "In", "In", "Sc", "Sc", "Sc", "C", "C", "C", "C", "C", "C", "C", "C", "C", "C", "C", "C", "C", "C", "C", "C", "C", "C", "C", "C", "C", "C", "C", "C", "C", "C", "C", "C", "C", "C", "C", "C", "C", "C", "C", "C", "C", "C", "C", "C", "C", "C", "C", "C", "C", "C", "C", "C", "C", "C", "C", "C", "C", "C", "C", "C", "C", "C", "C", "C", "C", "C", "C", "C", "C", "C", "C", "C", "C", "C", "C", "C", "C", "C", "C", "C", "C", "C", "C", "C", "C", "C", "C", "C", "C", "C", "C", "C", "C", "C", "C", "C", "C", "C", "C", "C", "C", "C", "C", "C", "C", "C", "C", "C", "C", "C", "C", "C", "C", "C", "C", "C", "C", "C", "C", "C", "C", "C", "C", "C", "C", "C", "C", "C", "C", "C", "C", "C", "C", "C", "C", "C", "C", "C", "C", "C", "C", "C", "C", "C", "C", "C", "C", "C", "C", "C", "C", "C", "C", "C", "C", "C", "C", "C", "C", "C", "C", "C", "C", "C", "Sc", "Sc", "Sc", "Sc", "In", "In", "In", "In", "In", "Sc", "In", "In", "In", "Sc", "In", "In", "In", "Sc", "In"], "cartesian_positions_angstrom": [[-2.305, 3.168, -15.117], [-9.774, 0.973, -14.582], [-7.369, 3.238, -14.5], [-5.317, 0.995, -14.333], [-2.541, 1.029, -12.717], [-0.172, 3.103, -12.391], [-4.844, 3.125, -12.313], [-7.548, 1.223, -12.205], [-8.824, 2.185, -10.551], [-10.069, -0.001, -10.539], [-1.263, 2.18, -10.548], [-6.287, 2.188, -10.539], [-2.523, 4.366, -10.533], [-3.774, 2.178, -10.526], [-5.039, 0.004, -10.511], [-7.552, 4.342, -10.493], [-1.256, 0.729, -10.07], [-2.518, 2.91, -10.078], [-8.825, 0.718, -10.058], [-3.78, 0.731, -10.055], [-7.556, 2.91, -10.052], [-10.07, 2.901, -10.047], [-6.285, 0.722, -10.046], [-5.038, 2.901, -10.027], [-1.26, 0.728, -8.476], [-2.512, 2.911, -8.475], [-10.071, 2.908, -8.464], [-8.81, 0.731, -8.466], [-7.554, 2.898, -8.465], [-3.769, 0.729, -8.47], [-5.031, 2.91, -8.46], [-6.294, 0.732, -8.46], [-1.259, 3.637, -7.965], [-3.768, 3.637, -7.966], [-8.808, 3.637, -7.963], [-0.002, 1.45, -7.962], [-6.296, 3.634, -7.958], [-2.515, 1.456, -7.969], [-7.552, 1.452, -7.955], [-5.029, 1.453, -7.957], [-3.773, 3.634, -6.42], [-1.26, 3.634, -6.42], [-8.81, 3.632, -6.416], [0.001, 1.45, -6.415], [-5.032, 1.454, -6.414], [-6.294, 3.632, -6.418], [-2.51, 1.458, -6.422], [-7.556, 1.456, -6.412], [-0.0, 4.356, -5.905], [-1.254, 2.184, -5.903], [-3.772, 2.179, -5.905], [-2.516, 4.363, -5.905], [-8.816, 2.18, -5.898], [-7.55, -0.0, -5.903], [-5.034, -0.002, -5.907], [-6.293, 2.18, -5.905], [-3.775, 2.181, -4.363], [-7.558, -0.002, -4.362], [-0.002, 4.358, -4.363], [-2.517, -0.0, -4.363], [-1.259, 2.18, -4.361], [-5.036, -0.003, -4.364], [-8.815, 2.18, -4.36], [-6.296, 2.178, -4.363], [-3.776, 0.724, -3.853], [-5.034, 2.906, -3.848], [-1.259, 0.726, -3.852], [-2.517, 2.91, -3.849], [-8.816, 0.725, -3.852], [-0.002, 2.908, -3.847], [-6.297, 0.722, -3.851], [-7.557, 2.907, -3.848], [-3.777, 0.727, -2.313], [-5.036, 2.907, -2.313], [-1.259, 0.727, -2.313], [-2.518, 2.907, -2.313], [-8.812, 0.727, -2.313], [0.0, 2.907, -2.313], [-6.294, 0.727, -2.313], [-7.553, 2.907, -2.313], [-2.518, 1.454, -1.799], [-3.777, 3.634, -1.799], [0.0, 1.454, -1.799], [-1.259, 3.634, -1.799], [-7.553, 1.454, -1.799], [-8.812, 3.634, -1.799], [-5.036, 1.454, -1.799], [-6.294, 3.634, -1.799], [-2.518, 1.454, -0.257], [-3.777, 3.634, -0.257], [0.0, 1.454, -0.257], [-1.259, 3.634, -0.257], [-7.553, 1.454, -0.257], [-8.812, 3.634, -0.257], [-5.036, 1.454, -0.257], [-6.294, 3.634, -0.257], [-1.259, 2.18, 0.257], [-2.518, 0.0, 0.257], [-8.812, 2.18, 0.257], [0.0, 0.0, 0.257], [-6.294, 2.18, 0.257], [-7.553, 0.0, 0.257], [-3.777, 2.18, 0.257], [-5.036, 0.0, 0.257], [-1.259, 2.18, 1.799], [-2.518, 0.0, 1.799], [-8.812, 2.18, 1.799], [0.0, 0.0, 1.799], [-6.294, 2.18, 1.799], [-7.553, 0.0, 1.799], [-3.777, 2.18, 1.799], [-5.036, 0.0, 1.799], [0.0, 2.907, 2.313], [-1.259, 0.727, 2.313], [-7.553, 2.907, 2.313], [-8.812, 0.727, 2.313], [-5.036, 2.907, 2.313], [-6.294, 0.727, 2.313], [-2.518, 2.907, 2.313], [-3.777, 0.727, 2.313], [-0.0, 2.902, 3.846], [-1.255, 0.728, 3.852], [-7.552, 2.901, 3.851], [-8.809, 0.724, 3.846], [-5.037, 2.908, 3.852], [-6.297, 0.723, 3.852], [-2.518, 2.902, 3.853], [-3.776, 0.725, 3.852], [-2.516, 1.449, 4.363], [-7.553, 1.448, 4.362], [-10.066, 1.451, 4.36], [-1.255, 3.633, 4.363], [-5.036, 1.449, 4.359], [-8.813, 3.633, 4.359], [-3.776, 3.632, 4.366], [-6.295, 3.631, 4.367], [-7.556, 1.451, 5.903], [-8.813, 3.626, 5.906], [-0.002, 1.453, 5.907], [-2.525, 1.444, 5.906], [-1.264, 3.632, 5.913], [-5.04, 1.453, 5.908], [-6.298, 3.63, 5.912], [-3.777, 3.629, 5.915], [-8.81, 2.172, 6.407], [-1.272, 2.171, 6.412], [-10.069, -0.002, 6.409], [-7.554, 0.004, 6.414], [-6.302, 2.174, 6.415], [-2.521, 4.362, 6.422], [-3.78, 2.172, 6.416], [-5.034, 4.358, 6.417], [0.004, 0.012, 7.971], [-8.825, 2.188, 7.979], [-7.55, -0.004, 7.986], [-1.262, 2.19, 7.993], [-2.516, -0.0, 7.991], [-6.296, 2.185, 8.0], [-5.036, 0.012, 7.999], [-3.792, 2.186, 8.001], [-7.572, 2.926, 8.441], [-0.01, 2.903, 8.447], [-2.533, 2.93, 8.455], [-8.801, 0.736, 8.485], [-6.284, 0.719, 8.5], [-1.246, 0.72, 8.487], [-5.05, 2.904, 8.482], [-3.769, 0.731, 8.508], [-7.416, 1.722, 10.197], [-9.932, 4.116, 10.257], [-2.37, 1.713, 10.222], [-4.898, 4.116, 10.356], [-10.065, 1.926, 12.263], [-7.392, 3.917, 12.307], [-4.795, 1.847, 12.633], [-2.372, 4.006, 12.564], [-7.817, 1.706, 14.204], [-5.828, 3.895, 15.006], [-0.944, 1.63, 14.897], [-3.84, 1.71, 15.657], [-9.078, 3.863, 16.008], [-1.92, 3.869, 16.881], [-6.816, 1.69, 17.093], [-9.982, 1.689, 18.158], [-4.877, 3.873, 18.163], [-7.988, 3.863, 18.878], [-2.814, 1.695, 18.736]]}, "structure_relaxed_in_r2scan": {"lattice_angstrom": [[0.0, 4.361, 0.0], [-10.071, 0.0, 0.0], [1.693, 0.778, 35.693]], "species": ["In", "In", "In", "In", "In", "Sc", "Sc", "Sc", "C", "C", "C", "C", "C", "C", "C", "C", "C", "C", "C", "C", "C", "C", "C", "C", "C", "C", "C", "C", "C", "C", "C", "C", "C", "C", "C", "C", "C", "C", "C", "C", "C", "C", "C", "C", "C", "C", "C", "C", "C", "C", "C", "C", "C", "C", "C", "C", "C", "C", "C", "C", "C", "C", "C", "C", "C", "C", "C", "C", "C", "C", "C", "C", "C", "C", "C", "C", "C", "C", "C", "C", "C", "C", "C", "C", "C", "C", "C", "C", "C", "C", "C", "C", "C", "C", "C", "C", "C", "C", "C", "C", "C", "C", "C", "C", "C", "C", "C", "C", "C", "C", "C", "C", "C", "C", "C", "C", "C", "C", "C", "C", "C", "C", "C", "C", "C", "C", "C", "C", "C", "C", "C", "C", "C", "C", "C", "C", "C", "C", "C", "C", "C", "C", "C", "C", "C", "C", "C", "C", "C", "C", "C", "C", "C", "C", "C", "C", "C", "C", "C", "C", "C", "C", "C", "C", "C", "C", "C", "C", "Sc", "Sc", "Sc", "Sc", "In", "In", "In", "In", "In", "Sc", "In", "In", "In", "Sc", "In", "In", "In", "Sc", "In"], "cartesian_positions_angstrom": [[-2.666, 3.147, -15.091], [-10.039, 0.936, -14.58], [-7.511, 3.223, -14.538], [-5.152, 0.924, -14.356], [-2.503, 1.031, -12.612], [-0.15, 3.07, -12.329], [-4.896, 3.073, -12.302], [-7.546, 1.217, -12.188], [-8.82, 2.181, -10.552], [-10.067, 0.007, -10.526], [-1.272, 2.171, -10.532], [-6.284, 2.178, -10.542], [-2.518, 4.361, -10.518], [-3.763, 2.171, -10.524], [-5.039, 0.004, -10.507], [-7.551, 4.327, -10.494], [-1.255, 0.723, -10.053], [-2.517, 2.908, -10.068], [-8.82, 0.717, -10.051], [-3.781, 0.722, -10.054], [-7.553, 2.899, -10.058], [-10.074, 2.902, -10.046], [-6.286, 0.715, -10.042], [-5.028, 2.901, -10.035], [-1.26, 0.725, -8.478], [-2.52, 2.91, -8.48], [-10.074, 2.907, -8.474], [-8.812, 0.73, -8.474], [-7.552, 2.899, -8.477], [-3.774, 0.729, -8.476], [-5.032, 2.906, -8.468], [-6.297, 0.732, -8.468], [-1.262, 3.633, -7.973], [-3.775, 3.637, -7.971], [-8.81, 3.632, -7.978], [-0.003, 1.454, -7.973], [-6.296, 3.634, -7.975], [-2.516, 1.456, -7.971], [-7.556, 1.453, -7.962], [-5.034, 1.453, -7.969], [-3.777, 3.634, -6.422], [-1.258, 3.635, -6.424], [-8.814, 3.636, -6.427], [-0.001, 1.455, -6.425], [-5.036, 1.455, -6.422], [-6.295, 3.634, -6.425], [-2.519, 1.455, -6.424], [-7.555, 1.456, -6.416], [-0.001, 4.363, -5.914], [-1.26, 2.181, -5.913], [-3.777, 2.181, -5.911], [-2.517, 4.362, -5.913], [-8.816, 2.183, -5.911], [-7.555, -0.0, -5.912], [-5.036, 0.001, -5.914], [-6.293, 2.182, -5.909], [-3.779, 2.183, -4.368], [-7.554, -0.0, -4.368], [0.0, 4.362, -4.371], [-2.517, 0.0, -4.369], [-1.258, 2.182, -4.37], [-5.036, 0.003, -4.372], [-8.814, 2.183, -4.368], [-6.294, 2.183, -4.366], [-3.777, 0.728, -3.856], [-5.036, 2.912, -3.854], [-1.258, 0.728, -3.856], [-2.518, 2.908, -3.855], [-8.813, 0.729, -3.856], [-0.001, 2.91, -3.854], [-6.295, 0.728, -3.856], [-7.554, 2.908, -3.854], [-3.777, 0.727, -2.313], [-5.036, 2.907, -2.313], [-1.259, 0.727, -2.313], [-2.518, 2.907, -2.313], [-8.812, 0.727, -2.313], [0.0, 2.907, -2.313], [-6.294, 0.727, -2.313], [-7.553, 2.907, -2.313], [-2.518, 1.454, -1.799], [-3.777, 3.634, -1.799], [0.0, 1.454, -1.799], [-1.259, 3.634, -1.799], [-7.553, 1.454, -1.799], [-8.812, 3.634, -1.799], [-5.036, 1.454, -1.799], [-6.294, 3.634, -1.799], [-2.518, 1.454, -0.257], [-3.777, 3.634, -0.257], [0.0, 1.454, -0.257], [-1.259, 3.634, -0.257], [-7.553, 1.454, -0.257], [-8.812, 3.634, -0.257], [-5.036, 1.454, -0.257], [-6.294, 3.634, -0.257], [-1.259, 2.18, 0.257], [-2.518, 0.0, 0.257], [-8.812, 2.18, 0.257], [0.0, 0.0, 0.257], [-6.294, 2.18, 0.257], [-7.553, 0.0, 0.257], [-3.777, 2.18, 0.257], [-5.036, 0.0, 0.257], [-1.259, 2.18, 1.799], [-2.518, 0.0, 1.799], [-8.812, 2.18, 1.799], [0.0, 0.0, 1.799], [-6.294, 2.18, 1.799], [-7.553, 0.0, 1.799], [-3.777, 2.18, 1.799], [-5.036, 0.0, 1.799], [0.0, 2.907, 2.313], [-1.259, 0.727, 2.313], [-7.553, 2.907, 2.313], [-8.812, 0.727, 2.313], [-5.036, 2.907, 2.313], [-6.294, 0.727, 2.313], [-2.518, 2.907, 2.313], [-3.777, 0.727, 2.313], [0.0, 2.91, 3.855], [-1.259, 0.728, 3.856], [-7.552, 2.907, 3.855], [-8.811, 0.727, 3.854], [-5.033, 2.909, 3.858], [-6.293, 0.727, 3.854], [-2.518, 2.908, 3.857], [-3.776, 0.728, 3.855], [-2.519, 1.454, 4.366], [-7.551, 1.453, 4.364], [-10.071, 1.455, 4.364], [-1.258, 3.635, 4.369], [-5.034, 1.453, 4.366], [-8.81, 3.635, 4.368], [-3.776, 3.637, 4.371], [-6.292, 3.635, 4.369], [-7.553, 1.452, 5.904], [-8.807, 3.636, 5.914], [-0.002, 1.455, 5.91], [-2.523, 1.451, 5.911], [-1.264, 3.635, 5.919], [-5.036, 1.455, 5.917], [-6.295, 3.634, 5.918], [-3.773, 3.633, 5.922], [-8.81, 2.177, 6.41], [-1.269, 2.175, 6.416], [-10.07, 0.002, 6.412], [-7.549, 0.007, 6.419], [-6.3, 2.176, 6.419], [-2.519, 4.365, 6.429], [-3.777, 2.178, 6.425], [-5.03, 4.361, 6.42], [0.004, 0.004, 7.972], [-8.821, 2.191, 7.976], [-7.547, 0.007, 7.986], [-1.257, 2.187, 7.992], [-2.516, 0.004, 8.004], [-6.293, 2.188, 7.99], [-5.03, 0.002, 7.996], [-3.787, 2.188, 8.005], [-7.566, 2.946, 8.442], [-0.006, 2.893, 8.441], [-2.527, 2.938, 8.466], [-8.801, 0.737, 8.479], [-6.28, 0.721, 8.487], [-1.248, 0.723, 8.488], [-5.047, 2.892, 8.47], [-3.766, 0.736, 8.506], [-7.466, 1.689, 10.128], [-9.949, 4.11, 10.227], [-2.393, 1.678, 10.201], [-4.941, 4.121, 10.298], [-10.031, 1.927, 12.241], [-7.435, 3.939, 12.334], [-5.062, 1.854, 12.623], [-2.39, 3.98, 12.905], [-7.895, 1.748, 14.307], [-5.942, 3.942, 15.137], [-0.936, 1.732, 14.915], [-3.906, 1.761, 15.497], [-9.12, 3.928, 16.171], [-2.048, 3.939, 16.73], [-6.841, 1.744, 17.214], [-10.091, 1.747, 18.287], [-4.968, 3.926, 18.243], [-8.029, 3.91, 19.016], [-2.949, 1.761, 18.591]]}}, {"contact_face": "(111)", "contact_strains_percent": [4.9, 4.9], "area_angstrom2": 38.4, "formula": "C126In16Sc8", "electron_barrier_eV": 4.29, "hole_barrier_eV": 1.01, "interface_energy_J_per_m2": 2.52, "k_mesh": [6, 6, 1], "largest_force_eV_per_angstrom": 0.306, "relaxation_settled": true, "thickest_mixed_layer_angstrom": 0.0, "contact_atoms": 24, "contact_atoms_over_3.6_angstrom_from_the_semiconductors": 16, "structure_from_the_learned_potential": {"lattice_angstrom": [[-1.259, 6.541, 0.0], [-5.035, -4.361, 0.0], [1.239, -1.354, 33.413]], "species": ["In", "Sc", "In", "In", "In", "In", "Sc", "Sc", "C", "C", "C", "C", "C", "C", "C", "C", "C", "C", "C", "C", "C", "C", "C", "C", "C", "C", "C", "C", "C", "C", "C", "C", "C", "C", "C", "C", "C", "C", "C", "C", "C", "C", "C", "C", "C", "C", "C", "C", "C", "C", "C", "C", "C", "C", "C", "C", "C", "C", "C", "C", "C", "C", "C", "C", "C", "C", "C", "C", "C", "C", "C", "C", "C", "C", "C", "C", "C", "C", "C", "C", "C", "C", "C", "C", "C", "C", "C", "C", "C", "C", "C", "C", "C", "C", "C", "C", "C", "C", "C", "C", "C", "C", "C", "C", "C", "C", "C", "C", "C", "C", "C", "C", "C", "C", "C", "C", "C", "C", "C", "C", "C", "C", "C", "C", "C", "C", "C", "C", "C", "C", "C", "C", "C", "C", "Sc", "Sc", "In", "In", "In", "In", "Sc", "In", "Sc", "In", "In", "In", "Sc", "In", "In", "In"], "cartesian_positions_angstrom": [[-3.265, 3.703, -13.004], [-5.262, -1.925, -13.131], [-5.849, 1.283, -12.877], [-2.869, 0.263, -12.887], [-1.967, 2.144, -10.622], [-3.943, -3.153, -10.727], [-1.347, -0.923, -10.323], [-4.648, -0.106, -10.199], [-1.25, 5.077, -8.51], [-5.034, 2.908, -8.487], [-3.764, 0.738, -8.44], [-5.039, -1.462, -8.46], [-1.267, 0.721, -8.498], [-2.531, -1.446, -8.492], [-2.51, 2.899, -8.469], [-5.033, 1.46, -8.014], [-1.257, 3.629, -8.0], [-3.771, 3.633, -8.028], [-5.04, -2.914, -8.022], [-3.779, -0.73, -7.987], [-1.252, -0.724, -7.998], [-2.514, 1.446, -7.985], [-5.043, 1.457, -6.423], [-5.04, -2.914, -6.425], [-1.258, 3.635, -6.424], [-3.778, -0.733, -6.411], [-3.768, 3.633, -6.425], [-1.261, -0.728, -6.418], [-2.51, 1.458, -6.417], [-5.038, 0.001, -5.917], [-3.778, 2.178, -5.912], [-6.3, 2.178, -5.911], [-3.776, -2.19, -5.918], [-2.52, 0.001, -5.918], [-2.512, 4.36, -5.916], [-1.257, 2.183, -5.908], [-5.034, -0.002, -4.37], [-3.777, 2.178, -4.362], [-2.518, 0.004, -4.375], [-0.008, -0.003, -4.364], [-3.782, -2.183, -4.367], [-2.528, 4.36, -4.371], [-1.265, 2.187, -4.365], [-5.04, -1.454, -3.851], [-1.264, 5.08, -3.86], [-3.776, 0.723, -3.855], [-5.04, 2.903, -3.855], [-1.263, 0.731, -3.854], [-2.524, 2.912, -3.851], [-2.522, -1.448, -3.854], [-5.036, -1.454, -2.313], [-1.259, 5.088, -2.313], [-3.777, 0.727, -2.313], [-5.036, 2.907, -2.313], [-1.259, 0.727, -2.313], [-2.518, 2.907, -2.313], [-2.518, -1.454, -2.313], [-3.777, -0.727, -1.799], [-5.036, 1.454, -1.799], [-2.518, 1.454, -1.799], [-3.777, 3.634, -1.799], [-5.036, -2.907, -1.799], [-1.259, 3.634, -1.799], [-1.259, -0.727, -1.799], [-3.777, -0.727, -0.257], [-5.036, 1.454, -0.257], [-2.518, 1.454, -0.257], [-3.777, 3.634, -0.257], [-5.036, -2.907, -0.257], [-1.259, 3.634, -0.257], [-1.259, -0.727, -0.257], [-2.518, 0.0, 0.257], [-3.777, 2.18, 0.257], [-1.259, 2.18, 0.257], [-2.518, 4.361, 0.257], [-3.777, -2.18, 0.257], [-5.036, 0.0, 0.257], [-1.259, 6.541, 0.257], [-2.518, 0.0, 1.799], [-3.777, 2.18, 1.799], [-1.259, 2.18, 1.799], [-2.518, 4.361, 1.799], [-3.777, -2.18, 1.799], [-5.036, 0.0, 1.799], [-1.259, 6.541, 1.799], [-1.259, 0.727, 2.313], [-2.518, 2.907, 2.313], [-5.036, -1.454, 2.313], [-1.259, 5.088, 2.313], [-2.518, -1.454, 2.313], [-3.777, 0.727, 2.313], [-5.036, 2.907, 2.313], [-1.262, 0.726, 3.853], [-2.521, 2.902, 3.858], [-5.037, -1.454, 3.856], [-1.262, 5.09, 3.85], [-2.519, -1.446, 3.852], [-3.777, 0.731, 3.85], [-5.034, 2.904, 3.853], [-1.257, -0.726, 4.37], [-5.038, 1.45, 4.362], [-3.776, 3.64, 4.36], [-5.037, -2.91, 4.361], [-2.519, 1.449, 4.366], [-3.78, -0.719, 4.362], [-1.265, 3.636, 4.364], [-3.776, 3.64, 5.908], [-1.256, -0.725, 5.916], [-5.034, -2.906, 5.907], [-2.511, 1.454, 5.911], [-5.036, 1.451, 5.903], [-3.776, -0.729, 5.906], [-1.264, 3.631, 5.915], [-5.032, -4.357, 6.414], [-5.038, -0.006, 6.401], [-3.773, 2.184, 6.403], [-1.257, 2.18, 6.422], [-3.776, -2.178, 6.413], [-2.517, -0.002, 6.417], [-2.519, 4.362, 6.426], [-6.29, 2.179, 7.983], [-3.772, 2.184, 7.972], [-5.028, 0.001, 7.981], [-1.26, 2.172, 8.01], [-3.782, -2.186, 7.99], [-2.515, -0.0, 8.009], [-2.527, 4.358, 8.032], [-5.033, 2.903, 8.454], [-1.257, 0.722, 8.464], [-1.244, 5.104, 8.476], [-3.772, 0.721, 8.448], [-5.038, -1.448, 8.481], [-2.527, -1.456, 8.468], [-2.529, 2.887, 8.509], [-1.406, 3.838, 10.268], [-4.03, 1.919, 10.278], [-3.456, -1.497, 10.614], [-0.725, 0.65, 10.689], [-2.218, 2.204, 12.863], [-4.605, 0.154, 12.889], [-4.044, -3.19, 13.117], [-1.436, -1.159, 13.02], [-2.743, 0.374, 15.453], [-5.352, -1.698, 15.414], [-5.889, 1.507, 15.503], [-3.364, 3.626, 15.51], [-1.473, 4.081, 17.947], [-3.951, 1.76, 17.993], [-3.411, -1.432, 17.906], [-0.934, 0.717, 17.963]]}, "structure_relaxed_in_r2scan": {"lattice_angstrom": [[-1.259, 6.541, 0.0], [-5.035, -4.361, 0.0], [1.328, -1.245, 33.401]], "species": ["In", "Sc", "In", "In", "In", "In", "Sc", "Sc", "C", "C", "C", "C", "C", "C", "C", "C", "C", "C", "C", "C", "C", "C", "C", "C", "C", "C", "C", "C", "C", "C", "C", "C", "C", "C", "C", "C", "C", "C", "C", "C", "C", "C", "C", "C", "C", "C", "C", "C", "C", "C", "C", "C", "C", "C", "C", "C", "C", "C", "C", "C", "C", "C", "C", "C", "C", "C", "C", "C", "C", "C", "C", "C", "C", "C", "C", "C", "C", "C", "C", "C", "C", "C", "C", "C", "C", "C", "C", "C", "C", "C", "C", "C", "C", "C", "C", "C", "C", "C", "C", "C", "C", "C", "C", "C", "C", "C", "C", "C", "C", "C", "C", "C", "C", "C", "C", "C", "C", "C", "C", "C", "C", "C", "C", "C", "C", "C", "C", "C", "C", "C", "C", "C", "C", "C", "Sc", "Sc", "In", "In", "In", "In", "Sc", "In", "Sc", "In", "In", "In", "Sc", "In", "In", "In"], "cartesian_positions_angstrom": [[-3.311, 3.655, -12.963], [-5.28, -1.937, -13.116], [-5.845, 1.316, -12.871], [-2.895, 0.3, -12.863], [-2.126, 2.15, -10.566], [-3.999, -3.082, -10.657], [-1.388, -0.836, -10.296], [-4.734, -0.076, -10.163], [-1.249, 5.084, -8.499], [-5.03, 2.929, -8.465], [-3.74, 0.747, -8.44], [-5.032, -1.46, -8.449], [-1.256, 0.73, -8.475], [-2.53, -1.451, -8.476], [-2.501, 2.906, -8.45], [-5.026, 1.472, -8.025], [-1.252, 3.635, -7.99], [-3.764, 3.642, -8.015], [-5.036, -2.908, -7.996], [-3.764, -0.723, -7.978], [-1.252, -0.722, -7.998], [-2.505, 1.454, -7.974], [-5.036, 1.459, -6.429], [-5.038, -2.907, -6.424], [-1.262, 3.638, -6.421], [-3.778, -0.724, -6.407], [-3.775, 3.637, -6.426], [-1.252, -0.725, -6.422], [-2.512, 1.452, -6.416], [-5.039, 0.003, -5.918], [-3.772, 2.184, -5.917], [-6.292, 2.184, -5.923], [-3.781, -2.182, -5.918], [-2.511, 0.0, -5.919], [-2.517, 4.367, -5.918], [-1.258, 2.182, -5.914], [-5.035, 0.003, -4.37], [-3.775, 2.184, -4.369], [-2.515, -0.001, -4.372], [0.005, 0.004, -4.373], [-3.775, -2.181, -4.37], [-2.516, 4.368, -4.365], [-1.255, 2.184, -4.37], [-5.031, -1.451, -3.855], [-1.254, 5.095, -3.856], [-3.775, 0.728, -3.858], [-5.031, 2.909, -3.854], [-1.256, 0.726, -3.858], [-2.515, 2.911, -3.855], [-2.519, -1.452, -3.855], [-5.036, -1.454, -2.313], [-1.259, 5.088, -2.313], [-3.777, 0.727, -2.313], [-5.036, 2.907, -2.313], [-1.259, 0.727, -2.313], [-2.518, 2.907, -2.313], [-2.518, -1.454, -2.313], [-3.777, -0.727, -1.799], [-5.036, 1.454, -1.799], [-2.518, 1.454, -1.799], [-3.777, 3.634, -1.799], [-5.036, -2.907, -1.799], [-1.259, 3.634, -1.799], [-1.259, -0.727, -1.799], [-3.777, -0.727, -0.257], [-5.036, 1.454, -0.257], [-2.518, 1.454, -0.257], [-3.777, 3.634, -0.257], [-5.036, -2.907, -0.257], [-1.259, 3.634, -0.257], [-1.259, -0.727, -0.257], [-2.518, 0.0, 0.257], [-3.777, 2.18, 0.257], [-1.259, 2.18, 0.257], [-2.518, 4.361, 0.257], [-3.777, -2.18, 0.257], [-5.036, 0.0, 0.257], [-1.259, 6.541, 0.257], [-2.518, 0.0, 1.799], [-3.777, 2.18, 1.799], [-1.259, 2.18, 1.799], [-2.518, 4.361, 1.799], [-3.777, -2.18, 1.799], [-5.036, 0.0, 1.799], [-1.259, 6.541, 1.799], [-1.259, 0.727, 2.313], [-2.518, 2.907, 2.313], [-5.036, -1.454, 2.313], [-1.259, 5.088, 2.313], [-2.518, -1.454, 2.313], [-3.777, 0.727, 2.313], [-5.036, 2.907, 2.313], [-1.254, 0.731, 3.856], [-2.517, 2.91, 3.851], [-5.032, -1.453, 3.854], [-1.256, 5.087, 3.86], [-2.515, -1.453, 3.854], [-3.772, 0.729, 3.857], [-5.029, 2.908, 3.859], [-1.259, -0.726, 4.369], [-5.03, 1.455, 4.369], [-3.77, 3.636, 4.37], [-5.031, -2.903, 4.37], [-2.514, 1.458, 4.372], [-3.774, -0.728, 4.368], [-1.258, 3.629, 4.368], [-3.774, 3.633, 5.919], [-1.255, -0.725, 5.918], [-5.034, -2.906, 5.913], [-2.517, 1.452, 5.923], [-5.036, 1.456, 5.915], [-3.773, -0.724, 5.918], [-1.256, 3.633, 5.916], [-5.035, -4.358, 6.415], [-5.037, 0.001, 6.415], [-3.776, 2.18, 6.411], [-1.26, 2.181, 6.424], [-3.775, -2.181, 6.417], [-2.509, -0.001, 6.43], [-2.513, 4.36, 6.423], [-6.286, 2.198, 7.973], [-3.778, 2.178, 7.976], [-5.025, 0.015, 7.988], [-1.258, 2.185, 8.007], [-3.776, -2.176, 7.983], [-2.507, -0.001, 8.018], [-2.521, 4.373, 8.019], [-5.033, 2.916, 8.449], [-1.247, 0.733, 8.46], [-1.244, 5.135, 8.461], [-3.766, 0.713, 8.446], [-5.028, -1.442, 8.469], [-2.524, -1.451, 8.468], [-2.53, 2.902, 8.487], [-1.291, 3.819, 10.191], [-3.978, 1.981, 10.25], [-3.372, -1.439, 10.583], [-0.657, 0.645, 10.646], [-2.141, 2.17, 12.847], [-4.585, 0.126, 12.869], [-4.01, -3.19, 13.133], [-1.42, -1.211, 12.978], [-2.706, 0.386, 15.44], [-5.298, -1.676, 15.42], [-5.86, 1.502, 15.48], [-3.285, 3.639, 15.502], [-1.437, 4.152, 17.969], [-3.926, 1.825, 17.984], [-3.346, -1.373, 17.922], [-0.873, 0.784, 17.978]]}}, {"contact_face": "(111)", "contact_strains_percent": [4.9, 4.9], "area_angstrom2": 38.4, "formula": "C126In16Sc8", "electron_barrier_eV": 4.31, "hole_barrier_eV": 0.99, "interface_energy_J_per_m2": 2.53, "k_mesh": [6, 6, 1], "largest_force_eV_per_angstrom": 0.192, "relaxation_settled": true, "thickest_mixed_layer_angstrom": 0.0, "contact_atoms": 24, "contact_atoms_over_3.6_angstrom_from_the_semiconductors": 16, "structure_from_the_learned_potential": {"lattice_angstrom": [[-1.259, 6.541, 0.0], [-5.035, -4.361, 0.0], [0.704, 1.604, 33.433]], "species": ["Sc", "In", "In", "In", "In", "In", "Sc", "Sc", "C", "C", "C", "C", "C", "C", "C", "C", "C", "C", "C", "C", "C", "C", "C", "C", "C", "C", "C", "C", "C", "C", "C", "C", "C", "C", "C", "C", "C", "C", "C", "C", "C", "C", "C", "C", "C", "C", "C", "C", "C", "C", "C", "C", "C", "C", "C", "C", "C", "C", "C", "C", "C", "C", "C", "C", "C", "C", "C", "C", "C", "C", "C", "C", "C", "C", "C", "C", "C", "C", "C", "C", "C", "C", "C", "C", "C", "C", "C", "C", "C", "C", "C", "C", "C", "C", "C", "C", "C", "C", "C", "C", "C", "C", "C", "C", "C", "C", "C", "C", "C", "C", "C", "C", "C", "C", "C", "C", "C", "C", "C", "C", "C", "C", "C", "C", "C", "C", "C", "C", "C", "C", "C", "C", "C", "C", "Sc", "Sc", "In", "In", "In", "In", "In", "Sc", "Sc", "In", "In", "In", "Sc", "In", "In", "In"], "cartesian_positions_angstrom": [[-2.942, 3.146, -13.15], [-2.118, -0.098, -12.98], [-5.499, 0.95, -12.89], [-4.934, -2.255, -12.865], [-2.79, -1.99, -10.712], [-3.339, 1.426, -10.65], [-1.088, 3.543, -10.309], [-0.103, 0.252, -10.167], [-1.259, 5.088, -8.508], [-5.035, -1.465, -8.478], [-2.511, 2.906, -8.475], [-2.524, -1.462, -8.467], [-3.78, 0.738, -8.479], [-5.029, 2.905, -8.468], [-1.284, 0.736, -8.45], [-1.267, -0.73, -8.013], [-3.78, -0.721, -8.026], [-3.775, 3.623, -8.007], [-5.035, 1.45, -8.0], [-2.52, 1.46, -7.985], [-1.262, 3.633, -7.991], [-5.035, -2.907, -7.99], [-1.262, -0.733, -6.42], [-2.528, 1.454, -6.416], [-3.776, -0.728, -6.427], [-3.773, 3.643, -6.416], [-5.031, 1.454, -6.421], [-1.252, 3.63, -6.413], [-5.04, -2.91, -6.413], [-2.519, -0.003, -5.912], [-3.779, 2.186, -5.911], [-2.51, 4.361, -5.908], [-3.782, -2.181, -5.912], [-1.259, 6.534, -5.92], [-1.266, 2.176, -5.908], [-5.032, 0.003, -5.915], [-3.776, 2.18, -4.364], [-2.518, 0.004, -4.363], [-3.772, -2.18, -4.366], [-6.293, 2.179, -4.368], [-2.517, 4.36, -4.362], [-5.042, -0.004, -4.366], [-1.261, 2.18, -4.365], [-5.034, -1.459, -3.854], [-1.262, 5.088, -3.853], [-3.784, 0.722, -3.852], [-5.034, 2.909, -3.853], [-1.257, 0.727, -3.851], [-2.516, 2.909, -3.847], [-2.517, -1.452, -3.855], [-5.036, -1.454, -2.313], [-1.259, 5.088, -2.313], [-3.777, 0.727, -2.313], [-5.036, 2.907, -2.313], [-1.259, 0.727, -2.313], [-2.518, 2.907, -2.313], [-2.518, -1.454, -2.313], [-3.777, -0.727, -1.799], [-5.036, 1.454, -1.799], [-2.518, 1.454, -1.799], [-3.777, 3.634, -1.799], [-5.036, -2.907, -1.799], [-1.259, 3.634, -1.799], [-1.259, -0.727, -1.799], [-3.777, -0.727, -0.257], [-5.036, 1.454, -0.257], [-2.518, 1.454, -0.257], [-3.777, 3.634, -0.257], [-5.036, -2.907, -0.257], [-1.259, 3.634, -0.257], [-1.259, -0.727, -0.257], [-2.518, 0.0, 0.257], [-3.777, 2.18, 0.257], [-1.259, 2.18, 0.257], [-2.518, 4.361, 0.257], [-3.777, -2.18, 0.257], [-5.036, 0.0, 0.257], [-1.259, 6.541, 0.257], [-2.518, 0.0, 1.799], [-3.777, 2.18, 1.799], [-1.259, 2.18, 1.799], [-2.518, 4.361, 1.799], [-3.777, -2.18, 1.799], [-5.036, 0.0, 1.799], [-1.259, 6.541, 1.799], [-1.259, 0.727, 2.313], [-2.518, 2.907, 2.313], [-5.036, -1.454, 2.313], [-1.259, 5.088, 2.313], [-2.518, -1.454, 2.313], [-3.777, 0.727, 2.313], [-5.036, 2.907, 2.313], [-1.255, 0.729, 3.853], [-2.521, 2.91, 3.852], [-5.036, -1.448, 3.852], [-1.261, 5.089, 3.852], [-2.516, -1.453, 3.855], [-3.773, 0.727, 3.85], [-5.035, 2.91, 3.849], [-5.033, -2.902, 4.364], [-5.034, 1.456, 4.358], [-2.515, 1.455, 4.366], [-1.262, 3.635, 4.365], [-3.775, -0.726, 4.365], [-3.778, 3.633, 4.367], [-1.259, -0.724, 4.362], [-5.034, 1.456, 5.903], [-5.037, -2.904, 5.91], [-1.262, 3.638, 5.912], [-2.512, 1.46, 5.917], [-3.774, -0.724, 5.912], [-3.78, 3.629, 5.914], [-1.256, -0.726, 5.909], [-5.034, 0.006, 6.409], [0.002, 0.004, 6.408], [-3.777, -2.178, 6.408], [-2.525, 4.362, 6.419], [-1.256, 2.184, 6.42], [-3.776, 2.176, 6.424], [-2.513, 0.003, 6.42], [-5.03, 0.009, 7.977], [-1.256, 6.546, 7.98], [-3.776, -2.174, 7.984], [-2.52, 0.011, 8.003], [-1.261, 2.191, 8.002], [-2.517, 4.366, 8.012], [-3.78, 2.182, 8.019], [-1.253, 5.099, 8.44], [-5.039, -1.428, 8.44], [-2.519, 2.906, 8.468], [-5.038, 2.906, 8.46], [-3.78, 0.727, 8.492], [-2.529, -1.458, 8.49], [-1.24, 0.738, 8.503], [-4.708, -2.603, 10.231], [-2.351, -0.146, 10.322], [-5.381, 0.799, 10.604], [-2.784, 3.234, 10.716], [-1.6, 1.438, 12.882], [-4.057, -0.739, 12.902], [-4.758, 2.624, 13.013], [-2.217, 4.84, 13.167], [-3.496, 1.139, 15.462], [-0.354, 0.125, 15.528], [-2.829, -2.112, 15.543], [-0.916, 3.266, 15.429], [-4.716, -2.454, 17.962], [-2.898, 2.884, 17.987], [-5.389, 0.786, 17.923], [-2.316, -0.249, 18.016]]}, "structure_relaxed_in_r2scan": {"lattice_angstrom": [[-1.259, 6.541, 0.0], [-5.035, -4.361, 0.0], [0.658, 1.458, 33.429]], "species": ["Sc", "In", "In", "In", "In", "In", "Sc", "Sc", "C", "C", "C", "C", "C", "C", "C", "C", "C", "C", "C", "C", "C", "C", "C", "C", "C", "C", "C", "C", "C", "C", "C", "C", "C", "C", "C", "C", "C", "C", "C", "C", "C", "C", "C", "C", "C", "C", "C", "C", "C", "C", "C", "C", "C", "C", "C", "C", "C", "C", "C", "C", "C", "C", "C", "C", "C", "C", "C", "C", "C", "C", "C", "C", "C", "C", "C", "C", "C", "C", "C", "C", "C", "C", "C", "C", "C", "C", "C", "C", "C", "C", "C", "C", "C", "C", "C", "C", "C", "C", "C", "C", "C", "C", "C", "C", "C", "C", "C", "C", "C", "C", "C", "C", "C", "C", "C", "C", "C", "C", "C", "C", "C", "C", "C", "C", "C", "C", "C", "C", "C", "C", "C", "C", "C", "C", "Sc", "Sc", "In", "In", "In", "In", "In", "Sc", "Sc", "In", "In", "In", "Sc", "In", "In", "In"], "cartesian_positions_angstrom": [[-3.008, 3.171, -13.135], [-2.232, -0.122, -12.999], [-5.553, 0.904, -12.877], [-4.975, -2.278, -12.883], [-2.887, -1.96, -10.668], [-3.333, 1.425, -10.59], [-1.153, 3.548, -10.259], [-0.089, 0.267, -10.151], [-1.261, 5.1, -8.497], [-5.026, -1.464, -8.464], [-2.518, 2.908, -8.463], [-2.527, -1.457, -8.47], [-3.776, 0.738, -8.45], [-5.025, 2.916, -8.457], [-1.293, 0.75, -8.44], [-1.274, -0.725, -8.014], [-3.78, -0.725, -8.019], [-3.775, 3.636, -7.993], [-5.034, 1.457, -7.993], [-2.521, 1.465, -7.964], [-1.263, 3.636, -7.987], [-5.038, -2.896, -7.982], [-1.26, -0.724, -6.425], [-2.522, 1.456, -6.41], [-3.777, -0.724, -6.424], [-3.775, 3.629, -6.419], [-5.041, 1.455, -6.419], [-1.259, 3.639, -6.416], [-5.034, -2.914, -6.411], [-2.518, 0.001, -5.914], [-3.78, 2.177, -5.907], [-2.52, 4.365, -5.92], [-3.774, -2.181, -5.916], [-1.262, 6.539, -5.908], [-1.259, 2.181, -5.914], [-5.036, 0.003, -5.916], [-3.778, 2.182, -4.366], [-2.522, -0.003, -4.368], [-3.776, -2.178, -4.366], [-6.298, 2.181, -4.362], [-2.515, 4.36, -4.369], [-5.036, -0.0, -4.366], [-1.259, 2.182, -4.369], [-5.037, -1.454, -3.855], [-1.259, 5.088, -3.856], [-3.777, 0.728, -3.856], [-5.035, 2.908, -3.855], [-1.264, 0.727, -3.856], [-2.517, 2.907, -3.856], [-2.514, -1.455, -3.856], [-5.036, -1.454, -2.313], [-1.259, 5.088, -2.313], [-3.777, 0.727, -2.313], [-5.036, 2.907, -2.313], [-1.259, 0.727, -2.313], [-2.518, 2.907, -2.313], [-2.518, -1.454, -2.313], [-3.777, -0.727, -1.799], [-5.036, 1.454, -1.799], [-2.518, 1.454, -1.799], [-3.777, 3.634, -1.799], [-5.036, -2.907, -1.799], [-1.259, 3.634, -1.799], [-1.259, -0.727, -1.799], [-3.777, -0.727, -0.257], [-5.036, 1.454, -0.257], [-2.518, 1.454, -0.257], [-3.777, 3.634, -0.257], [-5.036, -2.907, -0.257], [-1.259, 3.634, -0.257], [-1.259, -0.727, -0.257], [-2.518, 0.0, 0.257], [-3.777, 2.18, 0.257], [-1.259, 2.18, 0.257], [-2.518, 4.361, 0.257], [-3.777, -2.18, 0.257], [-5.036, 0.0, 0.257], [-1.259, 6.541, 0.257], [-2.518, 0.0, 1.799], [-3.777, 2.18, 1.799], [-1.259, 2.18, 1.799], [-2.518, 4.361, 1.799], [-3.777, -2.18, 1.799], [-5.036, 0.0, 1.799], [-1.259, 6.541, 1.799], [-1.259, 0.727, 2.313], [-2.518, 2.907, 2.313], [-5.036, -1.454, 2.313], [-1.259, 5.088, 2.313], [-2.518, -1.454, 2.313], [-3.777, 0.727, 2.313], [-5.036, 2.907, 2.313], [-1.261, 0.726, 3.855], [-2.517, 2.906, 3.857], [-5.034, -1.454, 3.856], [-1.26, 5.088, 3.856], [-2.514, -1.453, 3.856], [-3.778, 0.727, 3.856], [-5.034, 2.907, 3.854], [-5.036, -2.908, 4.363], [-5.035, 1.455, 4.368], [-2.519, 1.451, 4.369], [-1.258, 3.634, 4.367], [-3.772, -0.728, 4.365], [-3.775, 3.634, 4.367], [-1.258, -0.725, 4.372], [-5.032, 1.452, 5.911], [-5.034, -2.907, 5.908], [-1.259, 3.63, 5.912], [-2.517, 1.457, 5.921], [-3.774, -0.724, 5.914], [-3.776, 3.635, 5.918], [-1.256, -0.728, 5.923], [-5.033, -0.001, 6.41], [0.004, 0.001, 6.413], [-3.78, -2.181, 6.413], [-2.515, 4.359, 6.426], [-1.257, 2.178, 6.423], [-3.777, 2.181, 6.425], [-2.511, 0.004, 6.421], [-5.028, 0.003, 7.969], [-1.249, 6.543, 7.98], [-3.773, -2.175, 7.99], [-2.513, 0.006, 8.007], [-1.259, 2.192, 8.003], [-2.517, 4.363, 8.009], [-3.773, 2.181, 8.015], [-1.247, 5.096, 8.438], [-5.042, -1.424, 8.442], [-2.519, 2.908, 8.471], [-5.028, 2.897, 8.456], [-3.777, 0.729, 8.465], [-2.527, -1.468, 8.476], [-1.222, 0.743, 8.494], [-4.628, -2.586, 10.242], [-2.347, -0.134, 10.276], [-5.379, 0.791, 10.55], [-2.745, 3.189, 10.69], [-1.594, 1.469, 12.874], [-4.127, -0.707, 12.878], [-4.828, 2.59, 12.995], [-2.325, 4.795, 13.169], [-3.572, 1.105, 15.451], [-0.436, 0.054, 15.515], [-2.969, -2.15, 15.517], [-1.022, 3.203, 15.428], [-4.837, -2.584, 17.98], [-2.995, 2.813, 17.966], [-5.456, 0.704, 17.933], [-2.412, -0.384, 17.976]]}}], "notes_on_the_results": {"notes": ["the search could add or remove atoms at the chemical potentials given, as if from a reservoir, and the interface energy includes what that gained; had the two crystals been their only source, with pure elements left over, the same cells would give 3.02 J/m², or less if those elements reacted in turn"]}, "run_times": ["structure search with the learned potential PET-MAD, 5 runs (150 to 256 atoms): 564 to 1,476 s each on 16 vCPUs (AMD EPYC, Intel Xeon).", "r²SCAN relaxation in our DFT code, 4 runs (150 to 241 atoms): 101 to 486 s each on 16 vCPUs (AMD EPYC, Intel Xeon).", "r²SCAN single point in our DFT code (241 atoms): 875 s on 16 vCPUs (AMD EPYC).", "r²SCAN single point in our DFT code, 3 runs (150 to 187 atoms): 116 to 125 s each on 16 vCPUs (AMD EPYC)."]}